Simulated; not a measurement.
{"material": "amorphous Fe₆₇B₁₉Nb₇Ti₇", "nominal_atomic_percent": {"B": 19.0, "Fe": 67.0, "Nb": 7.0, "Ti": 7.0}, "how_its_cells_were_made": "The learned potential PET-OMat-S 1.0 cooled 4 melts of about 100 atoms (starting temperature 2400 to 2700 K) at 66 to 74 K/ps, with its pressure corrected to DFT's, to 45% of their starting temperature, and then to 300 K in a few ps. VASP, in r²SCAN at one k-point, with collinear spin from a ferromagnetic start, then relaxed each glass's atoms and volume at 0 K. So fast a quench leaves more disorder than a real glass has, and the composition may really crystallise or unmix.", "cell": "Number 3 of 4. One cell's values scatter about the glass's.", "atoms_in_the_cell": {"B": 19, "Fe": 67, "Nb": 7, "Ti": 7}, "structure": {"method": "A learned potential's quench, relaxed in r²SCAN by VASP.", "cubic_cell_side_angstrom": 10.406, "positions_angstrom": {"B": [[9.96, 3.26, 1.1], [0.42, 7.98, 4.79], [8.02, 6.51, 7.96], [6.16, 9.2, 6.54], [5.86, 8.35, 4.99], [1.88, 4.91, 10.36], [3.38, 8.94, 9.67], [3.5, 10.26, 4.39], [3.24, 6.95, 3.1], [8.82, 4.34, 2.02], [5.99, 5.07, 10.19], [6.09, 4.94, 3.39], [9.68, 9.3, 7.48], [0.27, 2.04, 6.07], [0.95, 7.0, 8.26], [8.0, 3.9, 6.16], [0.27, 5.78, 9.6], [2.17, 3.85, 2.96], [3.39, 7.21, 6.04]], "Fe": [[2.46, 8.21, 4.5], [5.2, 8.91, 0.7], [10.07, 4.01, 5.55], [4.71, 4.97, 8.37], [7.64, 8.61, 7.97], [0.35, 3.73, 9.59], [1.42, 8.77, 6.64], [4.17, 6.84, 9.95], [3.03, 7.61, 8.0], [8.49, 2.21, 0.08], [0.43, 9.3, 0.93], [4.56, 6.31, 4.46], [1.1, 7.39, 2.63], [1.93, 5.55, 3.93], [9.66, 7.49, 6.55], [7.03, 4.63, 7.87], [2.73, 5.68, 1.64], [6.52, 6.84, 9.37], [2.05, 3.31, 5.06], [8.01, 0.35, 3.86], [9.19, 10.16, 9.25], [4.11, 4.4, 0.33], [3.54, 5.12, 6.24], [0.17, 3.56, 3.17], [1.8, 3.11, 1.1], [6.53, 2.37, 6.41], [2.21, 0.85, 5.84], [10.11, 9.96, 5.44], [1.3, 3.31, 7.36], [0.43, 0.63, 7.56], [8.14, 5.87, 5.95], [0.21, 1.44, 4.15], [4.39, 0.28, 2.57], [8.76, 0.04, 1.22], [0.42, 1.37, 9.86], [0.26, 1.29, 1.82], [5.24, 8.92, 8.58], [4.08, 3.03, 7.0], [6.21, 2.56, 3.69], [9.52, 7.51, 9.01], [4.33, 2.37, 1.4], [6.56, 3.86, 1.54], [2.28, 5.24, 8.46], [7.71, 6.14, 1.97], [5.85, 4.45, 5.5], [7.94, 4.27, 3.98], [6.98, 0.5, 9.2], [8.52, 2.32, 2.58], [1.67, 7.13, 10.29], [4.65, 0.54, 10.01], [0.35, 5.23, 1.36], [2.48, 1.78, 3.16], [9.68, 5.13, 7.75], [1.07, 9.13, 9.05], [4.57, 8.56, 3.46], [2.87, 10.38, 8.21], [5.86, 0.05, 4.79], [4.04, 9.19, 6.13], [7.89, 8.58, 5.32], [7.94, 0.24, 6.73], [8.63, 2.11, 5.21], [4.26, 1.89, 4.88], [6.8, 8.87, 2.79], [6.88, 6.73, 4.11], [4.19, 4.13, 3.1], [1.6, 9.97, 3.22], [9.64, 7.19, 0.97]], "Nb": [[8.94, 2.53, 7.93], [8.39, 4.94, 10.08], [6.5, 0.98, 1.45], [3.01, 2.67, 9.24], [1.25, 6.05, 6.16], [5.73, 6.91, 6.82], [9.63, 6.14, 3.81]], "Ti": [[9.46, 8.96, 3.08], [2.97, 8.44, 1.51], [5.27, 6.49, 1.78], [2.48, 0.53, 0.71], [7.57, 8.53, 0.31], [6.05, 2.84, 9.43], [5.02, 0.76, 7.34]]}}, "density": {"method": "The volume that VASP's r²SCAN gave after the learned potential's quench.", "known_error": "Against 31 measured amorphous metals it was 3% high on average, and its root-mean-square error in a change was 9%.", "g_per_cm3": 7.27}}